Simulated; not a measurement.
{"formula": "Fe4RhPd4", "space_group": "I4/mmm", "property": "optical response and colour of a metal", "method": {"name": "r²SCAN", "program": "dft", "known_error": "In our tests on 21 metals, its reflectance near 633 nm missed the measured one by 4 percentage points in the median, but by 19 to 28 in copper, TiN and AuAl₂, and in an earlier test by 38 in VN."}, "notes": ["The spectrum is that of independent particles, without local fields or spin–orbit coupling. The free electrons' damping isn't calculated, but taken as 0.1 eV. The transitions between bands are smeared by 0.1 eV, and their lifetimes, which would smooth peaks and dips, are left out.", "A reflectance is a flat surface's at normal incidence, and the colour is that of its mirror reflection in daylight. They and ε are means over polarisations. The film is free-standing and has that mean ε, and the sunlight is AM1.5G. The sphere is far smaller than the wavelength, and a value for a range is a mean over photon energy.", "These are the figures of the magnetic order that is given, and can change much with that order. The plasma energy and colour can be far off if the moments are false.", "The lowest plasmon is taken as the first energy at which ε₁ rises through zero with an ε₂ under 2, or under 5 if that zero is sharp.", "The remaining notes are on the crystal's structure and ground state.", "r²SCAN puts the magnetic metals Cr, Fe and Co too low in energy beside many of their compounds, so one that has been made can seem unstable, most of all where that element is among its competing phases.", "r²SCAN can give a metal moments that are too large, or that the real one lacks, and can choose the wrong order."], "caution": "The crystal's structure or ground state is in some doubt; see the notes after the results.", "values": {"unscreened_plasma_energy_of_free_electrons_eV": 5.55, "least_unscreened_plasma_energy_over_polarisations_eV": 5.39, "polarisation_of_plasmon_and_onset": "none, as they are those of the mean ε", "lowest_plasmon_eV": null, "interband_onset_eV": null, "reflectance_percent": {"450 nm": 65, "550 nm": 65, "633 nm": 65, "650 nm": 64}, "permittivity_at_633_nm": {"ε1": -5.6, "ε2": 33}, "interband_ε2": {"0.5 eV": 53, "0.75 eV": 36, "1 eV": 29, "1.25 eV": 34, "1.5 eV": 31, "2 eV": 32, "3 eV": 14, "5 eV": 5.7}, "plasmonic_quality_−ε1/ε2_at_633_nm": 0.17, "colour_CIELAB": {"L*": 85, "a*": 0, "b*": 1, "C*": 1}, "sunlight_absorbed_by_an_opaque_piece_percent": 34, "daylight_through_a_10_nm_film_percent": 15, "width_of_hyperbolic_range_eV": 0.0, "absorption_of_a_small_sphere_in_water_um2_per_um3": {"400 to 700 nm": 12, "700 to 1350 nm": 4.3}, "mean_interband_ε2_from_800_to_2500_nm": 35}, "structure": {"cell": {"a": 7.865, "c": 4.028}, "sites": [["Fe", "8i", 0.3336, 0, 0], ["Rh", "2a", 0, 0, 0], ["Pd", "8h", 0.3298, 0.3298, 0]], "relaxed_in": "r²SCAN", "starting_structure": "a calculated one from the Alexandria database"}, "ground_state": {"method": "r²SCAN", "program": "dft", "energy_above_hull_meV_per_atom": 87, "magnetic_order": "ferromagnetic"}, "notes_on_the_results": {"notes": ["The free electrons' plasma energy is 5.55 eV (5.6 across c and 5.4 along c). The mean ε₁ first rises through zero at 8.79 eV, but with an ε₂ of 2.3 that is too damped to count as a plasmon. With such a loss a zero counts only if its width is under a fifth of its energy, and this one's width is 4.46 eV. The mean ε has no plasmon up to 24 eV.", "The mean ε₂ of the transitions between bands is already over 1 at 0.3 eV, the lowest energy that is looked at, so no onset is given.", "At 633 nm, depending on the polarisation, it reflects 63% across c and 67% along c, a contrast of 4 points.", "The absorption of a small sphere of it in water has no strong, clear peak between 0.5 and 5 eV, but rises to 93 μm² per μm³ by 5 eV. The sphere's plasmon needs ε₁ near −3.5 and a small ε₂.", "From 1.57 eV to 1.81 eV, ε₁ is negative for one polarisation and positive for another. But to count as hyperbolic it has to be larger in size than ε₂ in both, and no such range is 0.05 eV wide. Within that stretch it comes nearest at 1.64 eV, where ε is 0.29 + 32i across c and −2.9 + 36i along c.", "The remaining notes are on the crystal's structure and ground state.", "The ground state leaves out spin–orbit coupling, which is strong on Rh, and can change or remove the moments, and with them the order and any gap."]}, "run_times": {"this_property": ["r²SCAN single point with independent-particle optics (9 atoms, 768 k-points, 384-point k-mesh for the optics, 171 bands, k·p interpolation between the k-points, spin-polarised): 5.6 min on 4 vCPUs (Intel Xeon)."]}}